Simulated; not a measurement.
{"formula": "PdPtSe4", "space_group": "C2/m", "property": "orbital make-up of the electronic states", "method": {"name": "r²SCAN+rVV10, with Löwdin's projections of the states", "program": "our DFT code", "known_error": "In our tests on 61 crystals, our DFT code and VASP agreed within 0.05 eV on a centre and 1 point on a share nine times in ten, but another choice of orbitals often changes a share by 10 to 60% of itself, and typically moves a centre by 0.1 eV, or by 0.3 for an early metal's d and 0.7 for a metal's p."}, "notes": ["Our DFT code projects the states on free atoms' orbitals, made orthogonal by Löwdin's method, and our own script averages over energy, so counts and shares are approximate.", "A shell's centre is the mean energy of the middle 80% of its filled states, over all its element's atoms, and its marks are the means around their 10% and 90% points. Its count includes its share of the bonds, so a formally empty shell has one too.", "Energies are from the Fermi level, and states are counted down to −12 eV, or −17 for Se 4p. A shell may have gaps between its marks, so its centre is a mean and needn't be a level. Weight in a distant band can pull a mark far out, and the centre too.", "Densities of states are of both spins, and are converged to about 5%, except beside narrow peaks and in dips. Those at the Fermi level are averaged over about 0.1 eV, so beside a steep edge they take in its tail.", "The rest of the states lies in shells that aren't named, such as most elements' outer s, or in no orbital, as between the atoms. Most metals' empty p shells aren't projected on, so their neighbours' counts and shares take in part of that weight.", "These states are calculated without spin–orbit coupling, which would split Pt 5d and Se 4p."], "values": {"filled_shells": {"Pd 4d": {"electrons_per_atom": 8.8, "centre_eV": -4.09, "lower_mark_eV": -5.9, "upper_mark_eV": -2.3}, "Pt 5d": {"electrons_per_atom": 8.4, "centre_eV": -4.36, "lower_mark_eV": -6.3, "upper_mark_eV": -2.2}, "Se 4p": {"electrons_per_atom": 4.3, "centre_eV": -3.78, "lower_mark_eV": -6.5, "upper_mark_eV": -1.2}}, "states_at_the_fermi_level_per_eV_per_atom": 0.31, "mean_states_per_eV_per_atom_in_ranges_from_the_fermi_level": {"−1.5 to 0 eV": 0.37, "−0.3 to 0 eV": 0.22, "0 to 0.3 eV": 0.37, "0 to 1.5 eV": 0.56}, "shares_at_the_fermi_level_percent": {"Se 4p": 65, "Pd 4d": 20, "Pt 5d": 8, "the rest": 7}, "states_at_the_fermi_level_per_eV_per_atom_of_its_element": {"Pd 4d": 0.38, "Pt 5d": 0.15, "Se 4p": 0.31}}, "structure": {"cell": {"a": 11.949, "b": 3.747, "c": 6.486, "beta": 122.83}, "sites": [["Pd", "2a", 0, 0, 0], ["Pt", "2d", 0, 0.5, 0.5], ["Se", "4i", 0.1276, 0, 0.4619], ["Se", "4i", 0.3699, 0, 0.0383]], "relaxed_in": "r²SCAN+rVV10", "starting_structure": "a calculated one from the Alexandria database"}, "ground_state": {"method": "r²SCAN+rVV10", "program": "our DFT code", "energy_above_hull_meV_per_atom": 3, "magnetic_order": "none"}, "notes_on_the_results": {"notes": ["Within 1.5 eV of the Fermi level the density of states, per eV and atom and averaged over about 0.1 eV, is highest (0.81) at +1.45 eV. Within 1.5 eV of the Fermi level it is lowest (0.20) at −0.20 eV."]}, "run_times": {"this_property": ["Our DFT code, r²SCAN+rVV10 single point with density of states (6 atoms, 11×11×11 k-mesh, 20×20×20 k-mesh for the density of states): 60 s on 16 vCPUs (AMD EPYC)."]}}